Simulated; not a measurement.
{"formula": "MnMoN2", "space_group": "P6_3/mmc", "property": "electric field gradients and quadrupole couplings", "method": {"name": "r²SCAN", "program": "dft", "known_error": "In our tests on 74 crystals, none a known magnet or with a U, 83 quadrupole couplings lay typically 10% from the measured ones, but small ones can be far off, and in four salts with nearly degenerate d orbitals Fe's Mössbauer splittings were mostly 1.6 to 3 times too large."}, "notes": ["The gradients are for atoms at rest. Vzz is the tensor's principal value of largest size. A coupling is the size of eQVzz/h, for the isotope's tabulated quadrupole moment Q (Stone, IAEA, INDC(NDS)-0833, 2021).", "The gradients are those of the magnetic state, whose order, uneven filling of the orbitals or slight distortion can give a site a gradient or an asymmetry that the structure's symmetry forbids. Where it makes a site's atoms differ, the largest is given. An NQR line leaves out the hyperfine field of that order, which would split it.", "The remaining notes are on the crystal's structure and ground state.", "r²SCAN can choose the wrong magnetic order, or give one to a crystal that really has none."], "caution": "The crystal's structure or ground state is in some doubt; see the notes after the results.", "structure": {"cell": {"a": 2.926, "c": 10.763}, "sites": [["Mn", "2a", 0, 0, 0], ["Mo", "2c", "1/3", "2/3", 0.25], ["N", "4f", "1/3", "2/3", 0.6303]], "relaxed_in": "r²SCAN", "starting_structure": "a calculated one from the Materials Cloud three-dimensional crystals database, as copied in the data set Massive Atomic Diversity"}, "values": {"sites": {"Mn": {"Vzz_1e21_V_per_m2": -1.13, "asymmetry": 0.07, "Vzz_axis": "along c", "isotope": "55Mn", "quadrupole_coupling_size_MHz": 9.05, "highest_NQR_line_MHz": 2.71}, "Mo": {"Vzz_1e21_V_per_m2": -2.79, "asymmetry": 0.1, "isotope": "95Mo", "quadrupole_coupling_size_MHz": 1.49, "highest_NQR_line_MHz": 0.445}, "N": {"Vzz_1e21_V_per_m2": -1.42, "asymmetry": 0.03, "isotope": "14N", "quadrupole_coupling_size_MHz": 0.703, "highest_NQR_line_MHz": 0.531}}}, "ground_state": {"method": "r²SCAN", "program": "dft", "energy_above_hull_meV_per_atom": 0, "magnetic_order": "antiferromagnetic"}, "notes_on_the_results": {"notes": ["Among the atoms of Mn, Vzz lies along 2 different directions.", "By Löwdin's projections, Mn's d orbitals hold 5.39 electrons, and dxy + dx²−y² − (dxz + dyz)/2 − dz² is +0.01, with z along the axis of Vzz. These counts move charge from anions to cations, so they compare only between sites with like neighbours, and to about 0.03 electron. A positive imbalance makes Vzz more positive, but uneven p orbitals, which aren't counted, often outweigh it.", "The remaining notes are on the crystal's structure and ground state.", "A non-collinear magnetic order, of which none was calculated, is likely to be lower.", "In its magnetic order, a distortion shifts atoms by up to 0.06 Å, which is averaged out in the structure that is given.", "Without a U, the gap in r²SCAN of a compound with moments on an open d shell can be several times too narrow."]}, "run_times": {"this_property": ["r²SCAN single point with electric field gradients (32 atoms, 192 k-points, spin-polarised): 50 s on 16 vCPUs (AMD EPYC).", "r²SCAN single point (32 atoms, 192 k-points, spin-polarised): 72 s on 16 vCPUs (AMD EPYC).", "Together these used 33 vCPU-minutes."]}}